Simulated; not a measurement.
{"formula": "Sc3VO6", "space_group": "R-3", "property": "magnetic ground state among collinear orders", "method": {"name": "r²SCAN+U (U = 1 eV on V)", "program": "dft", "known_error": "On oxides and halides with a U in our tests, it told rightly whether a magnet has a net moment or is an antiferromagnet in 158 of 184, missed measured ordered moments by 0.3 μB on average, and gave an order to 10 of 11 that really have none."}, "notes": ["The moments are spins alone, and a site's is that within a sphere whose radius is about 0.4 of its atom's shortest bond.", "A label such as V1 counts that element's sites, in the structure's order.", "In our tests on oxides, the gap in r²SCAN with a U missed measured ones by 0.5 eV on average, and was about as often too wide as too narrow."], "caution": "Some of these results are doubtful; see the notes after them.", "structure": {"cell": {"a": 8.817, "c": 10.244}, "sites": [["Sc", "18f", 0.0427, 0.2678, 0.2046], ["V", "3a", 0, 0, 0], ["V", "3b", 0, 0, 0.5], ["O", "18f", 0.0243, 0.2101, 0.4002], ["O", "18f", 0.027, 0.1873, 0.8768]], "relaxed_in": "r²SCAN+U (U = 1 eV on V)", "starting_structure": "a calculated one from the Alexandria database"}, "values": {"magnetic_order": "ferromagnetic", "kind_of_order_is_decided_in_this_method": false, "net_moment_μB_per_formula_unit": 2.0, "magnetisation_T": 0.2, "site_moments_μB": {"V1": 1.49, "V2": 1.54}, "list_of_orders": [{"order": "parallel spins", "energy_meV_per_magnetic_atom": 0}, {"order": "spins opposed in half of the V1–V2 pairs at 5.12 Å, half at 5.37 Å and all of the V2–V2 pairs at 6.13 Å", "energy_meV_per_magnetic_atom": 0.1}, {"order": "spins opposed in all of the V1–V2 pairs at 5.12 Å, 1/3 at 5.37 Å and 2/3 of the V2–V2 pairs at 6.13 Å", "energy_meV_per_magnetic_atom": 0.1}]}, "ground_state": {"method": "r²SCAN+U", "program": "dft", "energy_above_hull_meV_per_atom": 3}, "notes_on_the_results": {"notes": ["By their coarse meshes of k-points, the list's energies can be several meV off.", "The lowest orders that were compared lie within 1 meV per magnetic atom of each other, so in this method the crystal would order only below about 10 K, if at all, unless other pairs of spins couple more strongly.", "The magnetic order is undecided, since the lowest states are too close to rank with confidence. One of them has opposed spins and no net moment, and the values are for another.", "This is the lowest state found from eight collinear starts. The list's distances and energies, per V, are from rougher runs with fewer k-points, on the structure relaxed from parallel spins. With the full k-points, and relaxed only where that promised a gain, the best other state of short period lies 0.2 meV per V higher. An order that turns over less often, as with two layers up and two down, lies closer to parallel spins, at +0.1 meV per V with the full k-points, but isn't counted as the best other state. The gap depends on the order: in r²SCAN+U and on the same k-points, another state, with opposed spins and no net moment, has a gap that is 0.17 eV wider. The list leaves out further states, from +0.2 up.", "The electrons with a U may settle in several states, and this is the lowest that a search found in this cell."]}}